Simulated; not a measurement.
{"formula": "Rb2NaMoCl6", "space_group": "Fm-3m", "property": "magnetic ordering temperature, exchange couplings and magnons", "method": {"name": "r²SCAN+U+rVV10 (U = 2.7 eV on Mo) fit to collinear orders' energies, with a classical Monte Carlo", "program": "The DFT code and UppASD 6.0.2", "known_error": "On oxides and fluorides with a U it was mostly too low, and came within a quarter of the measured ordering temperature for 7 of 9 in our first test but only 1 of 11 in a second, where it gave 0.1 to 2 times the measured one, and it was far too high for a ferromagnetic iodide."}, "notes": ["The couplings are from the energies of collinear orders, with the relaxed crystal held. 8 runs were made, in cells of up to 40 atoms. The k-meshes have 12 to 36 points.", "The Curie–Weiss temperature is much rougher than an ordering temperature, and can have the wrong sign where couplings compete.", "A coupling's neighbours are the number of such pairs that an atom of its first site has, on average.", "With the same couplings, quantum spins S would have mean-field and Curie–Weiss temperatures (S + 1)/S times as large as these classical ones.", "With a U the couplings and magnons may still be too strong. Classical spins order too low, which can hide that in the temperature.", "The remaining notes are on the crystal's structure and ground state.", "r²SCAN+U+rVV10 can choose the wrong magnetic order, or give one to a crystal that really has none."], "caution": "Some of these results are doubtful; see the notes after them.", "structure": {"cell": {"a": 10.241}, "sites": [["Rb", "8c", 0.25, 0.25, 0.25], ["Na", "4a", 0, 0, 0], ["Mo", "4b", 0.5, 0.5, 0.5], ["Cl", "24e", 0.26, 0, 0]], "relaxed_in": "r²SCAN+U+rVV10 (U = 2.7 eV on Mo)", "starting_structure": "a calculated one from the Materials Project"}, "values": {"neel_temperature_K": null, "mean_field_temperature_K": 5.5, "curie_weiss_temperature_K": -17, "model_keeps_the_order": true, "magnon_bandwidth_meV": 1.9, "fastest_magnon_speed_km_per_s": 1.5, "mean_spins_with_what_they_induce_μB": {"Mo": 3.0}, "chief_couplings": [{"pair": "Mo–Mo", "distance_Å": 7.24, "neighbours": 12, "spins": "67% opposed", "J_meV": -0.36}]}, "ground_state": {"method": "r²SCAN+U+rVV10", "program": "dft", "energy_above_hull_meV_per_atom": 0, "magnetic_order": "antiferromagnetic"}, "notes_on_the_results": {"notes": ["They are fitted to E = −Σ J e·e over pairs of unit vectors, so a positive J favours parallel spins. There is 1 coupling, out to 7.2 Å, which takes in those of longer bonds. The fit misses the energies by 0.01 meV per spin, where those energies span 2.8 meV per spin.", "All of one atom's couplings add up to: Mo +1.42 meV. In such a sum each counts as positive where it favours this order. In the model, parallel spins lie 2.8 meV per spin above this order, with the structure held.", "In the model this order is stable against every small turn, so no spiral, canting or other order lies lower.", "In a classical Monte Carlo (UppASD) it orders at 1.8 K, against 5.5 K in mean field. In two directions or three the order has next to no stiffness against a slow twist, since its couplings are weak there, or cancel. The Monte Carlo's figure then rests on what little holds the order together, and on the shape of the sample that was simulated, so it isn't given as a value. Whether and where the real crystal orders would also depend on quantum fluctuations and on the anisotropy, which is left out.", "The magnons are from linear spin-wave theory without anisotropy. The long waves' speed in the slowest direction couldn't be settled.", "The remaining notes are on the crystal's structure and ground state.", "The gap in r²SCAN+U+rVV10 may be too narrow, but a U on Mo or W can also open a gap in a crystal that is really a metal."]}, "run_times": {"this_property": ["r²SCAN+U+rVV10 single point, 6 runs (spin-polarised): from 9 s (20 atoms, 36 k-points) to 33 s (40 atoms, 12 k-points) on 16 vCPUs (Intel Xeon), summing to 2.0 min.", "r²SCAN+U+rVV10 single point, 2 runs (20 atoms, 25 k-points, spin-polarised): 23 to 31 s each on 4 vCPUs (Intel Xeon).", "UppASD, classical Heisenberg Monte Carlo temperature scan with the model's ground state and spin waves (2 spins and 12 couplings per cell, supercells of some thousands of spins): 20 s on 16 vCPUs (AMD EPYC).", "Together these used 41 vCPU-minutes."]}}